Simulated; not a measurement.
{"material": "amorphous SiO₂/largely crystalline HfO₂ with an oxide layer of La, at 10.9×10¹⁴ cations/cm²", "family": "thinner and thicker dipole layers between amorphous silica and largely crystalline hafnia", "design": {"dopant": "La", "codopant": null, "share": 50, "cations": 12}, "added_cations_1e14_per_cm2": {"La": 10.88}, "method": "Learned potentials made this structure. NEP89 quenched the two films, and PET-MAD relaxed them, and then, with every mass set to 25 u, melted the middle of the stack at 5000 K, held it at 3200 K for 4.5 ps, cooled it to 1400 K in 9 ps and then to 100 K, and relaxed it. r²SCAN at 500 eV (PAW, Γ point, dipole correction) then relaxed it for up to 12 steps, towards 0.12 eV/Å. Atoms tagged 0 stayed where the potentials put them, and those tagged 2 moved as one body. The undoped stacks' and crystalline oxides' values were calculated beforehand in the DFT code, with the same PAW files. A threshold shift is the vacuum step of a blank, which is the same stack with a layer of HfO₂, less this stack's. The blank's layer has as many cations as this one. What HSE06 adds to the blank is taken from a blank with eight. No cell was tested for whether bonds still join the silica to the hafnia.", "check_against_measurements": "At this dose the method failed its check. With La, Al and Y, mean shifts from the blank were 0.37 V off, where predicting no shift gives 0.29, though the three came out in the measured order. From the stack with no layer, which wasn't the check's zero, they were 0.20 V off. The measured values were interpolated or scaled from other doses, and the other elements and quantities are unchecked at this one. Measured with La alone, in other stacks: −55 mV for each 10¹⁴/cm² (Suarez-Segovia et al., IEEE Electron Device Letters), and −0.35 V from a cap of unknown dose (Sato et al., VLSI Symposium 2008).", "limits": "There is no silicon channel, gate metal or fixed charge, and the layer was put at the interface by hand. The potentials have no explicit long-range electrostatics. PET-MAD's energies favour large dipoles more than r²SCAN's do, so it probably exaggerates differences between layers. The slab's free faces can set its gap. The melt's height is fixed by an assumed volume for each oxide, which the added thickness mostly repeats.", "note": "This is one small glass. Its step scatters from glass to glass by 0.6 to 1.2 V, depending on the layer, so only the mean of many is a prediction. A state's shares are as the DFT code divides it among the atoms, and another division would give other shares.", "zero_of_the_shifts": "The blank only adds HfO₂ to HfO₂, which should shift nothing, yet its vacuum step lies 0.41 ± 0.05 V from that of the stack with no layer, for an unknown cause. So the zero of these shifts is unsure by about that much, and those from the blank were mostly more negative than the measured ones.", "threshold_shift_of_all_cells_V": {"mean": -0.911, "standard_error": 0.063, "cells": 128, "mean_from_the_stack_with_no_layer": -0.501}, "r2SCAN": {"vacuum_step_hafnia_less_silica_eV": -1.292, "slab_gap_eV": 4.187, "highest_filled_state_shares": {"Si": 0.04, "O": 0.95, "Hf": 0.0, "La": 0.01}, "lowest_empty_state_shares": {"Si": 0.0, "O": 0.41, "Hf": 0.3, "La": 0.29}, "threshold_shift_V": -0.224, "largest_force_left_eV_per_angstrom": 0.331, "dopants": {"La": {"effective_coordination_number": 5.35, "oxygen_bond_angstrom": 2.429, "share_of_its_oxygens_on_Si": 0.53, "share_of_its_oxygens_on_Hf": 0.32}}, "Si_O_Si_bridges": 40, "oxygens_on_one_Si": 16, "O_O_bonds": 0}, "structure_from_the_learned_potentials": {"cell_angstrom": [10.5, 10.5, 31.0], "elements": "Si Si O O O Si O Si Si O O Si O O Si O O O O O O Si O O Si Si Si Si O O O Si O O O O Si O Si O O O O O Si O O O Si O O Si O Si O O Si O O O Si O Si O O O O O Si O Si O Hf O Hf O O O O O O O O O Hf Hf Hf Hf O O O O O O O Hf Hf Hf O O O O O Hf Hf O O O O Hf O Hf O O O Hf O Hf Hf O Hf O O Hf O O O O Hf Hf Hf O Hf O O O O O Hf O Hf O O O La O La La La La O O O O O O La O La O La La O La O O La O La O O O O O", "tags": "110100111011100001001011010000100110001000000011011111000101111100111011111111111121212121222112112221222221222212122122121212212121112121111222111111111111111111111111111111", "positions_angstrom": [[2.052, 6.516, 11.567], [5.744, 7.556, 9.474], [6.332, 1.3, 5.172], [4.801, 4.035, 13.202], [5.314, 8.679, 8.38], [4.929, 1.329, 6.026], [4.524, 2.498, 11.019], [8.019, 4.079, 10.55], [9.046, 1.163, 11.395], [9.841, 3.925, 6.9], [6.513, 4.198, 11.15], [4.664, 3.883, 14.856], [2.365, 5.629, 10.205], [1.359, 10.039, 5.419], [8.41, 9.022, 7.367], [3.289, 8.158, 5.599], [5.456, 6.79, 6.396], [2.178, 5.6, 12.895], [3.045, 9.826, 7.612], [9.927, 9.384, 6.938], [4.584, 6.59, 9.99], [8.284, 3.799, 7.361], [2.273, 1.326, 10.291], [5.212, 2.511, 15.512], [10.483, 0.13, 6.064], [9.586, 0.754, 14.487], [7.74, 1.018, 5.947], [6.879, 6.454, 7.09], [4.402, 2.863, 6.106], [0.426, 1.409, 6.934], [6.414, 2.036, 12.794], [3.821, 6.833, 6.378], [3.861, 0.31, 5.336], [10.06, 4.52, 15.876], [9.414, 4.363, 18.242], [8.003, 7.577, 6.762], [0.567, 2.962, 7.326], [3.082, 6.84, 7.857], [0.879, 2.165, 10.328], [7.867, 2.301, 6.933], [8.279, 9.181, 8.959], [9.19, 0.723, 5.193], [6.716, 6.516, 8.71], [3.444, 5.372, 5.752], [4.472, 10.071, 8.385], [1.948, 3.514, 6.751], [0.319, 6.634, 17.268], [4.415, 0.021, 9.932], [2.856, 9.693, 5.982], [10.386, 9.894, 14.901], [8.858, 5.421, 10.873], [3.48, 5.82, 9.065], [6.433, 8.365, 10.701], [9.555, 6.59, 11.78], [8.104, 3.951, 8.953], [0.556, 2.949, 8.944], [3.469, 4.04, 6.702], [10.254, 0.926, 10.357], [7.447, 10.14, 6.729], [9.65, 0.738, 12.834], [5.591, 3.19, 12.052], [0.807, 3.037, 11.655], [9.6, 5.575, 17.033], [0.54, 7.036, 11.259], [3.98, 4.497, 8.207], [5.157, 0.792, 7.56], [2.878, 7.84, 12.056], [7.861, 0.008, 11.179], [3.721, 1.092, 10.959], [7.414, 4.981, 6.665], [7.935, 8.999, 10.527], [8.815, 8.049, 11.481], [7.616, 6.545, 21.686], [0.75, 5.09, 20.135], [7.676, 1.423, 21.731], [4.056, 7.671, 20.161], [9.216, 0.128, 21.497], [5.897, 5.326, 21.929], [4.095, 10.262, 19.985], [2.376, 8.703, 18.336], [2.416, 5.278, 21.981], [0.726, 7.716, 20.194], [2.396, 9.556, 25.819], [5.912, 3.799, 18.273], [2.394, 2.872, 24.293], [2.382, 3.817, 20.466], [5.893, 8.121, 24.299], [9.568, 8.964, 20.352], [4.144, 6.717, 23.813], [5.882, 2.602, 22.119], [9.395, 9.552, 25.824], [7.643, 9.239, 24.006], [2.393, 1.496, 25.766], [5.796, 7.863, 22.108], [3.958, 6.977, 16.756], [4.146, 0.206, 25.391], [2.4, 9.102, 20.434], [9.377, 4.009, 20.296], [2.394, 6.746, 25.769], [0.644, 9.239, 24.003], [0.647, 6.718, 23.812], [7.528, 5.251, 20.044], [0.644, 3.989, 24.001], [5.894, 2.873, 24.294], [7.645, 0.205, 25.392], [2.392, 4.304, 25.82], [7.642, 6.719, 23.813], [2.367, 2.557, 22.09], [4.143, 1.468, 23.81], [7.644, 5.456, 25.392], [0.646, 1.467, 23.808], [9.394, 2.872, 24.293], [9.466, 7.836, 22.156], [5.895, 4.3, 25.822], [2.282, 0.874, 17.101], [4.144, 5.456, 25.394], [7.645, 1.468, 23.809], [5.714, 8.918, 20.256], [0.645, 5.455, 25.391], [9.394, 6.743, 25.766], [0.624, 1.222, 21.594], [4.144, 3.99, 24.005], [9.355, 5.353, 21.815], [9.394, 8.122, 24.297], [2.399, 7.853, 22.15], [4.147, 9.242, 24.002], [9.394, 1.492, 25.762], [6.129, 0.121, 21.392], [2.395, 8.122, 24.296], [4.197, 1.143, 21.625], [0.645, 0.206, 25.389], [4.12, 5.064, 20.085], [4.136, 6.392, 21.745], [2.42, 3.79, 18.356], [5.894, 9.55, 25.828], [0.563, 2.568, 20.084], [9.395, 4.302, 25.82], [2.42, 0.099, 21.874], [5.92, 3.918, 20.386], [9.434, 2.63, 22.13], [0.672, 6.416, 21.748], [5.895, 1.49, 25.761], [7.645, 3.99, 24.003], [5.891, 6.741, 25.768], [7.62, 9.564, 16.837], [3.106, 4.24, 15.203], [4.11, 2.237, 17.704], [6.072, 6.074, 17.545], [1.754, 9.594, 13.116], [4.115, 9.365, 16.842], [8.0, 0.679, 14.895], [7.64, 8.108, 20.359], [2.722, 8.782, 14.89], [5.946, 8.53, 18.263], [10.44, 2.06, 14.887], [7.698, 2.652, 20.14], [3.742, 6.653, 14.393], [9.303, 1.157, 17.318], [7.49, 2.508, 16.79], [5.547, 5.16, 15.403], [2.301, 6.304, 18.27], [6.075, 10.473, 13.383], [9.24, 9.056, 18.41], [0.56, 2.656, 17.211], [5.82, 9.125, 15.178], [8.564, 2.692, 11.23], [0.604, 9.627, 17.2], [6.156, 0.785, 17.424], [0.53, 4.148, 13.677], [8.197, 6.355, 16.85], [0.727, 10.281, 20.033], [4.167, 2.503, 20.155], [9.673, 6.029, 13.253], [3.698, 0.376, 12.427]]}, "structure_after_r2SCAN": {"cell_angstrom": [10.5, 10.5, 31.0], "elements": "Si Si O O O Si O Si Si O O Si O O Si O O O O O O Si O O Si Si Si Si O O O Si O O O O Si O Si O O O O O Si O O O Si O O Si O Si O O Si O O O Si O Si O O O O O Si O Si O Hf O Hf O O O O O O O O O Hf Hf Hf Hf O O O O O O O Hf Hf Hf O O O O O Hf Hf O O O O Hf O Hf O O O Hf O Hf Hf O Hf O O Hf O O O O Hf Hf Hf O Hf O O O O O Hf O Hf O O O La O La La La La O O O O O O La O La O La La O La O O La O La O O O O O", "tags": "110100111011100001001011010000100110001000000011011111000101111100111011111111111121212121222112112221222221222212122122121212212121112121111222111111111111111111111111111111", "positions_angstrom": [[1.667, 6.369, 11.351], [5.692, 7.514, 9.457], [6.332, 1.3, 5.172], [4.353, 3.988, 12.764], [5.314, 8.679, 8.38], [4.929, 1.329, 6.026], [3.758, 2.494, 10.678], [7.599, 4.055, 10.48], [8.65, 1.203, 11.217], [9.841, 3.925, 6.9], [5.986, 4.01, 10.644], [4.217, 3.736, 14.383], [2.258, 5.529, 10.075], [1.359, 10.039, 5.419], [8.41, 9.022, 7.367], [3.289, 8.158, 5.599], [5.456, 6.79, 6.396], [1.94, 5.564, 12.727], [3.045, 9.826, 7.612], [9.927, 9.384, 6.938], [4.517, 6.578, 9.993], [8.284, 3.799, 7.361], [1.747, 0.854, 10.219], [4.894, 2.356, 14.9], [10.483, 0.13, 6.064], [9.118, 0.536, 14.144], [7.74, 1.018, 5.947], [6.879, 6.454, 7.09], [4.402, 2.863, 6.106], [0.426, 1.409, 6.934], [5.784, 1.848, 12.165], [3.821, 6.833, 6.378], [3.861, 0.31, 5.336], [9.478, 4.003, 15.526], [8.846, 3.997, 17.863], [8.003, 7.577, 6.762], [0.567, 2.962, 7.326], [3.082, 6.84, 7.857], [0.565, 1.999, 10.232], [7.867, 2.301, 6.933], [8.279, 9.181, 8.959], [9.19, 0.723, 5.193], [6.716, 6.516, 8.71], [3.444, 5.372, 5.752], [4.472, 10.071, 8.385], [1.948, 3.514, 6.751], [-0.184, 6.214, 16.792], [4.241, -0.008, 9.926], [2.856, 9.693, 5.982], [9.677, 9.555, 14.526], [8.152, 5.448, 11.072], [3.438, 5.796, 9.049], [6.374, 8.281, 10.709], [9.245, 6.46, 11.743], [8.104, 3.951, 8.953], [0.556, 2.949, 8.944], [3.469, 4.04, 6.702], [9.71, 1.066, 10.023], [7.447, 10.14, 6.729], [9.413, 0.614, 12.519], [4.998, 3.094, 11.567], [0.562, 2.772, 11.617], [9.094, 5.14, 16.624], [0.116, 6.476, 10.889], [3.98, 4.497, 8.207], [5.157, 0.792, 7.56], [2.276, 7.841, 11.712], [7.532, -0.011, 11.045], [3.252, 0.956, 10.812], [7.414, 4.981, 6.665], [7.851, 8.972, 10.504], [8.782, 8.07, 11.472], [7.01, 6.156, 21.226], [0.125, 4.677, 19.739], [7.066, 1.043, 21.265], [3.497, 7.272, 19.696], [8.578, -0.258, 20.973], [5.281, 4.92, 21.452], [3.498, 9.854, 19.57], [1.812, 8.31, 17.932], [1.819, 4.882, 21.534], [0.12, 7.315, 19.724], [1.79, 9.143, 25.354], [5.304, 3.545, 17.792], [1.787, 2.459, 23.828], [1.774, 3.43, 20.012], [5.287, 7.708, 23.834], [8.973, 8.565, 19.849], [3.538, 6.304, 23.348], [5.256, 2.209, 21.65], [8.789, 9.139, 25.358], [7.037, 8.826, 23.541], [1.787, 1.082, 25.301], [5.205, 7.461, 21.673], [3.482, 6.725, 16.392], [3.54, -0.207, 24.926], [1.794, 8.716, 19.996], [8.758, 3.633, 19.885], [1.788, 6.333, 25.303], [0.038, 8.826, 23.538], [0.041, 6.305, 23.347], [6.918, 4.892, 19.583], [0.038, 3.576, 23.535], [5.288, 2.459, 23.828], [7.039, -0.208, 24.927], [1.785, 3.891, 25.355], [7.036, 6.306, 23.348], [1.769, 2.159, 21.62], [3.537, 1.055, 23.344], [7.038, 5.042, 24.927], [0.04, 1.054, 23.342], [8.788, 2.458, 23.828], [8.87, 7.452, 21.688], [5.289, 3.887, 25.357], [1.764, 0.487, 16.744], [3.537, 5.043, 24.929], [7.039, 1.054, 23.344], [5.128, 8.549, 19.86], [0.039, 5.042, 24.926], [8.788, 6.329, 25.301], [0.008, 0.808, 21.132], [3.538, 3.577, 23.54], [8.729, 4.966, 21.395], [8.788, 7.708, 23.832], [1.801, 7.452, 21.686], [3.541, 8.829, 23.537], [8.788, 1.078, 25.297], [5.535, -0.256, 20.945], [1.789, 7.709, 23.831], [3.58, 0.781, 21.128], [0.039, -0.207, 24.924], [3.483, 4.686, 19.618], [3.53, 5.992, 21.283], [1.746, 3.459, 17.902], [5.287, 9.137, 25.362], [-0.052, 2.158, 19.637], [8.789, 3.889, 25.355], [1.812, -0.286, 21.427], [5.296, 3.525, 19.902], [8.824, 2.232, 21.675], [0.06, 6.026, 21.286], [5.289, 1.077, 25.295], [7.039, 3.577, 23.538], [5.285, 6.328, 25.303], [7.048, 9.456, 16.41], [2.669, 3.749, 14.906], [3.48, 2.137, 16.973], [5.619, 5.879, 17.207], [1.208, 9.533, 12.842], [3.562, 9.207, 16.603], [7.502, 0.595, 14.382], [7.046, 7.706, 19.902], [2.039, 8.609, 14.683], [5.453, 8.32, 17.872], [10.134, 1.67, 14.648], [7.069, 2.293, 19.69], [3.578, 6.82, 14.042], [8.459, 0.856, 16.913], [6.914, 2.404, 16.277], [5.035, 5.005, 15.013], [1.851, 5.908, 17.808], [5.544, 10.368, 13.031], [8.668, 8.666, 17.9], [-0.07, 2.091, 16.996], [5.108, 8.719, 14.666], [8.157, 2.737, 11.297], [0.086, 8.917, 16.606], [5.426, 0.55, 16.811], [0.405, 3.988, 13.586], [7.683, 5.876, 16.386], [0.125, 9.88, 19.602], [3.558, 2.125, 19.638], [9.553, 6.001, 13.222], [3.243, 0.316, 12.309]]}, "run_times": ["melt and quench of 2 cells with the learned potential PET-MAD, 64 runs (174 atoms): 2,395 to 6,739 s each on 4 vCPUs (AMD EPYC, Intel Xeon).", "r²SCAN relaxation, 128 runs (174 atoms): 139 to 1,175 s each on 16 vCPUs (AMD EPYC, Intel Xeon).", "HSE06 single point, 4 runs (174 atoms): 492 to 1,382 s each on 16 vCPUs (AMD EPYC, Intel Xeon)."]}